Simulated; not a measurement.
{"formula": "HoMoO4F", "space_group": "P2_1/c", "property": "Bader charges", "method": {"name": "r²SCAN, with Bader's analysis of the density", "program": "our DFT code", "known_error": "In our tests on ten compounds of lanthanides with 4f in the core, our DFT code's charge on the lanthanide was 0.03 to 0.08 e higher than VASP's, and no other element's differed by more."}, "notes": ["Sites are numbered by element in the order of the structure's list, and are given only where an element's atoms differ by 0.05 e or more.", "A Bader charge is not an oxidation state: in a salt it's usually smaller, and in an alloy it also counts how the atoms share the space.", "Our own script averages the atoms' charges, and gives any maximum of the density on a bond between two like atoms of a non-metal or metalloid to those atoms.", "The remaining notes are on the crystal's structure and ground state.", "Ho is calculated as trivalent, with its 4f electrons held in the core, so their moment and levels are left out. Its PAW file is pslibrary's, regenerated with an added f projector that was set by agreement with VASP.", "The gap in r²SCAN is usually too narrow, but the 4f levels that are left out, above all Pr's and Tb's, can really lie inside a wide gap, and make the real one narrower still."], "values": {"mean_charges_e": {"Ho": 2.33, "Mo": 2.78, "O": -1.08, "F": -0.8}, "charges_of_unlike_sites_e": {"O1": -1.16, "O2": -0.97, "O3": -1.03, "O4": -1.14}, "mean_basin_volumes_Å3": {"Ho": 12.4, "Mo": 10.2, "O": 14.9, "F": 13.8}}, "structure": {"cell": {"a": 5.178, "b": 12.224, "c": 6.613, "beta": 113.17}, "sites": [["Ho", "4e", 0.1387, 0.0509, 0.3005], ["Mo", "4e", 0.4222, 0.1435, 0.8709], ["O", "4e", 0.1914, 0.0652, 0.9622], ["O", "4e", 0.2613, 0.6536, 0.4051], ["O", "4e", 0.3081, 0.2226, 0.2942], ["O", "4e", 0.4968, 0.0691, 0.6633], ["F", "4e", 0.0436, 0.5985, 0.9623]], "relaxed_in": "r²SCAN", "starting_structure": "a calculated one from the Materials Project"}, "ground_state": {"method": "r²SCAN", "program": "our DFT code", "energy_above_hull_meV_per_atom": 0, "magnetic_order_without_4f_moments": "none"}, "run_times": {"this_property": ["Our DFT code, r²SCAN single point with Bader charges (28 atoms, 96 k-points): 25 s on 16 vCPUs (AMD EPYC)."]}}